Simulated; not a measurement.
{"formula": "SrAlNbO5", "space_group": "C2/c", "property": "refractive index and optical absorption", "method": {"name": "r²SCAN by independent particles, moved to HSE06's gap, without excitons, local fields, phonons or spin–orbit coupling", "program": "dft", "known_error": "In our tests on 54 crystals with direct gaps over 1.2 eV, it missed the refractive index measured below the gap by 3% on average, while Abbe numbers were about a quarter too high, and absorption near the edge was often only half the measured."}, "notes": ["The onsets share the error of HSE06's gap. In our tests on 35 oxides of early transition metals to which it gave over 4 eV, HSE06's gap was always wider than the measured one, mostly an edge of absorption, by 1.0 eV on average.", "Coordinates of k are in the reciprocal axes of the conventional cell.", "The remaining notes are on the crystal's structure and ground state.", "In a wide-gap oxide of Ti, V, Nb, Ta, Mo or W, the gap in r²SCAN is typically 0 to 15% below the measured edge of absorption, by our tests."], "structure": {"cell": {"a": 6.871, "b": 9.131, "c": 7.438, "beta": 114.37}, "sites": [["Sr", "4e", 0, 0.3313, 0.25], ["Al", "4e", 0, 0.6863, 0.25], ["Nb", "4a", 0, 0, 0], ["O", "4e", 0, 0.0639, 0.25], ["O", "8f", 0.0941, 0.2031, 0.6068], ["O", "8f", 0.1978, 0.4355, 0.9063]], "relaxed_in": "r²SCAN", "starting_structure": "a calculated one from the Alexandria database"}, "values": {"refractive_index_at_long_wavelengths": 1.94, "electronic_permittivity": 3.78, "refractive_index_at_589_nm": 1.99, "refractive_index_at_589_nm_by_polarisation": {"along b": 1.97, "nearly perpendicular to the bc plane": 1.98, "at 5° from c": 2.02}, "birefringence_at_long_wavelengths": 0.044, "birefringence_at_589_nm": 0.056, "abbe_number": 29, "onset_of_direct_absorption_at_1_per_μm_eV": 4.94, "onset_above_band_gap_eV": 0.21, "onset_of_direct_absorption_at_10_per_μm_eV": 5.25, "direct_absorption_at_589_nm_per_μm": 0, "efficiency_of_an_ideal_solar_cell_0.5_μm_thick_by_direct_absorption_percent": 0.0}, "ground_state": {"method": "r²SCAN", "program": "dft", "energy_above_hull_meV_per_atom": 21, "magnetic_order": "none"}, "notes_on_the_results": {"notes": ["Every transition is moved up by 1.04 eV, which makes the least direct gap 4.83 eV, as in HSE06. The band gap in HSE06 is 4.73 eV, and without phonons nothing is absorbed between the two.", "The transition across r²SCAN's least direct gap, at a point near k = (0.27, 0, −0.01), is forbidden or nearly so: its Kane energy 2|p|²/m is under 0.01 eV. The first transition at that point whose mean Kane energy is 1 eV or more lies 1.17 eV higher.", "Some polarisation reaches 1 per μm at 4.91 eV, and at 5.00 eV all of them do, a spread of 0.10 eV. The first polarisation lies nearly perpendicular to the ab plane and the last at 41° from a, 52° apart.", "Up to 12 eV, the mean ε₂, smoothed, has a peak of 7.3 at 5.9 eV."]}, "run_times": {"this_property": ["HSE06 single point with band energies (16 atoms, 24 k-points, bands at 4 k-points): 17 s on 16 vCPUs (AMD EPYC).", "r²SCAN single point with independent-particle optics, 2 runs (16 atoms, 84 k-points): 17 s (1 k-point for the optics, 48 empty bands) and 4.4 min (67 empty bands) on 4 vCPUs (AMD EPYC).", "Together these used 23 vCPU-minutes."]}}